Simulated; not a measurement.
{"formula": "PaO2", "space_group": "Fm-3m", "property": "phonon-limited electrical resistivity", "method": {"name": "Harmonic phonons and their coupling to the electrons by linear response in r²SCAN, without spin–orbit coupling, and then the Boltzmann equation, whose result our own script scales to the converged plasma energy", "program": "dft", "known_error": "In our tests it gave 0.35 to 1.6 times the measured resistivities of 37 compounds, and typically 0.85 times, but no crystal in those tests has f electrons among its bands."}, "notes": ["The mesh of phonons stands for a supercell 12 Å wide. The electrons' smearing of 0.4 eV, with which the phonons were calculated, can hide a weak charge-density wave. For the sums over the Fermi surface, the phonons and their coupling were interpolated onto a much denser mesh.", "The wire is a square one along an edge of the cubic cell, whose walls scatter every electron diffusely. Wires in other directions may differ: in our two tests on cubic metals, they gave up to 7% more in NiAl, and about twice as much in ReO₃.", "r²SCAN treats the f electrons of Pa as ordinary band electrons, which is wrong where they are nearly localised. Their repulsion, which is left out, makes them heavier and scatters the carriers, so the real resistivity may be several times higher. Spin–orbit coupling is left out, which may matter with Pa.", "In our tests on 20 superconductors, λ in r²SCAN was typically 1.5 times the value inferred from experiment.", "The remaining notes are on the crystal's structure and ground state.", "Few compounds of Pa have been made, so a missing competing phase is likelier than usual."], "caution": "The crystal's structure or ground state is in some doubt; see the notes after the results.", "values": {"resistivity_300K_microohm_cm": 37, "resistivity_rise_300K_percent_per_K": 0.46, "resistivity_77K_microohm_cm": 2.4, "resistivity_of_8nm_wire_along_best_of_three_axes_300K_microohm_cm": 60, "current_weighted_mean_free_path_300K_nm": 4.2, "drude_lifetime_300K_fs": 13, "electronic_thermal_conductivity_by_wiedemann_franz_300K_W_per_m_K": 20, "plasma_energy_eV": 3.2, "root_mean_square_fermi_speed_1e6_m_per_s": 0.28, "states_of_both_spins_at_fermi_level_per_eV_per_atom": 0.63, "electron_phonon_coupling_lambda": 0.37, "transport_electron_phonon_coupling": 0.38, "phonon_energy_below_which_half_of_the_transport_coupling_lies_meV": 44, "phonon_energy_below_which_half_of_the_resistivity_at_77K_lies_meV": 18}, "structure": {"cell": {"a": 5.437}, "sites": [["Pa", "4a", 0, 0, 0], ["O", "8c", 0.25, 0.25, 0.25]], "relaxed_in": "r²SCAN", "starting_structure": "a measured one from the Crystallography Open Database"}, "ground_state": {"method": "r²SCAN", "program": "dft", "energy_above_hull_meV_per_atom": 0, "magnetic_order": "none"}, "notes_on_the_results": {"notes": ["In μΩ cm, the resistivity is 1207 times the transport coupling, λ_tr, over the square of the plasma energy in eV, times 0.82 for how fully 300 K excites the phonons, and times 0.97 for the rest: the current favours the states that scatter least, and the bands change within kT of the Fermi level. The rise with temperature and the value at 77 K are by Ziman's formula, which at 77 K lay 10 to 80% above the full Boltzmann equation in our tests.", "The mean free path isn't scaled to the converged plasma energy, and its convergence with the mesh for the Fermi surface wasn't checked. With an eighth of the points on the mesh for the Fermi surface, the resistivity comes out 1% lower, and the wire's differs by under 1%. The full mesh's density of states is within 3% of the converged one. The phonons' own mesh wasn't refined. The phonons were calculated directly at none of the wavevectors that would double the primitive cell, so an instability there could be missed.", "The remaining notes are on the crystal's structure and ground state.", "r²SCAN puts the filled 5f levels of protactinium too high and the empty ones too low, which can close a gap. Such salts are usually insulators, so the real crystal may well have a gap.", "Spin–orbit coupling takes the ground state's density of states at the Fermi level from 0.65 to 0.87 per eV per atom. So large a change may come from a sharp peak, and is then unreliable."]}, "run_times": {"this_property": ["r²SCAN single point (3 atoms, 6×6×6 k-mesh): 4 s on 4 vCPUs (AMD EPYC).", "r²SCAN relaxation, 2 runs (3 atoms, 2 steps): 6 s (1,024 k-points) and 8 s (17×17×17 k-mesh) on 4 vCPUs (AMD EPYC).", "r²SCAN DFPT electron–phonon coupling with its ground state, Boltzmann resistivity and Eliashberg equations (3 atoms, 9×9×9 k-mesh, 3×3×3 q-mesh, 26×26×26 fine k- and q-mesh): 3.4 min on 16 vCPUs (AMD EPYC).", "Together these used 55 vCPU-minutes."]}}